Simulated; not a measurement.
{"formula": "Sr2Zn3Ga2", "space_group": "C2/m", "property": "plasma frequency and Fermi velocity", "method": {"name": "r²SCAN", "program": "The DFT code and BoltzTraP2 26.3.1", "known_error": "In our tests on 28 metals, its plasma frequencies missed the measured ones by 13% in the median and were mostly too high, most of all in the magnets Fe and FeSn, at 1.7 and 2.6 times the measured."}, "notes": ["BoltzTraP2 interpolated the bands from 2822 irreducible k-points. The sums over the Fermi surface are at 300 K, without spin–orbit coupling. The plasma frequency is Drude's, unscreened. All electrons are taken to have one mean free path λ, which isn't calculated. Correlations that make electrons heavier are left out."], "values": {"plasma_frequency_eV": 3.99, "rms_fermi_velocity_1e5_m_per_s": 5.06, "resistivity_times_mean_free_path_1e-16_ohm_m2": 17.5, "lowest_plasma_frequency_eV": 2.53, "highest_plasma_frequency_eV": 5.15, "resistivity_times_mean_free_path_along_best_axis_1e-16_ohm_m2": 11.9, "resistivity_times_mean_free_path_along_worst_axis_1e-16_ohm_m2": 34.6}, "structure": {"cell": {"a": 11.797, "b": 4.264, "c": 6.94, "beta": 104.52}, "sites": [["Sr", "4i", 0.3227, 0, 0.2703], ["Zn", "2a", 0, 0, 0], ["Zn", "4i", 0.0505, 0, 0.3671], ["Ga", "4i", 0.4007, 0, 0.8179]], "relaxed_in": "r²SCAN", "starting_structure": "a calculated one from the Alexandria database"}, "ground_state": {"method": "r²SCAN", "program": "dft", "energy_above_hull_meV_per_atom": 75, "magnetic_order": "none"}, "notes_on_the_results": {"notes": ["The plasma frequency is 5.15 eV along b, 3.85 at 11° from the normal to the ab plane and 2.53 at 11° from a, with a root mean square of 3.99. On their own k-mesh, these sums have 0.57 states per eV and atom at the Fermi level.", "The resistivity times λ is 11.9 × 10⁻¹⁶ Ω m² along b, 17.3 at 13° from the normal to the ab plane and 34.6 at 13° from a, with a harmonic mean of 17.5."]}, "run_times": {"this_property": ["r²SCAN single point with band energies, 7 runs (7 atoms, 288 k-points): from 12 s (bands at 146 k-points) to 38 s (bands at 2,822 k-points) on 16 vCPUs, summing to 2.2 min.", "BoltzTraP2, band interpolation and Boltzmann transport, 4 runs (7 atoms, 4 bands): from 5 s (1,018 irreducible k-points) to 25 s (2,822 irreducible k-points) on 4 vCPUs (AMD EPYC), summing to 44 s.", "Together these used 38 vCPU-minutes."]}}